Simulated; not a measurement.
{"material": "amorphous Al₂O₃", "defect": "electrons trapped by the film itself, singly and as a closed-shell pair", "method": "These results are calculated by density functional theory, in the hybrid HSE06 unless a key names another functional. The film is modelled by 6 periodic cells, with no surface, which were chosen from 8 for a low energy and a wide gap. First the learned potential PET-MAD-S 1.6 quenched them from the melt at about 60 K/ps, with springs to keep hot anions from pairing. r²SCAN then aged each by keeping whichever of over 100 local disturbances lowered it, and r²SCAN+rVV10 relaxed it to zero stress. Plain r²SCAN then relaxed its atoms once more. Each site is one cell, with the deepest trap that was found in it at each charge. A pair can lie elsewhere than a single carrier, or switch several bonds, so U needn't be one trap's. Our plane-wave PAW DFT code relaxed each charge at fixed volume and spin, first in r²SCAN (500 eV) from distorted starts and from the neighbouring charges' structures, and then in HSE06 (450 eV) from the best of those, at the k-point (¼, ¼, ¼), with Γ too for the band edges. Spin–orbit coupling and zero-point motion are left out. Charged cells have Kumagai and Oba's correction, and vertical levels that of Gake et al., both in our own code, with the film's dielectric constants from perturbation theory in r²SCAN, at Γ in one to three of its cells.", "known_error": "In our tests, mostly on vacancies, H and main-group guests in oxides and nitrides, a site's thermodynamic level in HSE06 moved by 0.05 eV in VASP at the same structures (root mean square), by 0.2 in a cell four times as large, and by 0.2 with 60% more starts, which moved a mean of six sites by 0.1. Most hardly moved, and a few by 1 eV or more. Those starts moved HSE06's vertical levels by 0.4 eV, and formation energies in both HSE06 and r²SCAN by 0.2, apart from two sites in Si₃N₄. Where we compared them, HSE06's gaps of such cells lay from about 1.5 eV under measured ones (SiO₂ and AlN) to about 1 over (Nb₂O₅), so whether a level near an edge is in a real film's gap isn't settled.", "check_against_measurements": "In HSE06, eleven vertical levels in amorphous oxides were 0.9 eV from measured absorption, photoemission and detrapping energies (root mean square), which misses our bar of 0.6, though an absorption also has the attraction that these leave out. The error in a change was 1.2 eV, against 2.1 for predicting none. HSE06's thermodynamic levels in two silicate glasses failed against redox potentials in melts: under 80% of pairs were in order, and changes were worse than predicting none. A melt compensates each charge and these cells don't, and the errors follow the defect's charge, by about 1 eV for each unit.", "definitions": "A level is the Fermi level at which two relaxed charges are equal in energy, whatever barrier lies between them. A vertical level keeps the atoms of its first charge, and has no attraction between electron and hole. Each method's edges are its own highest filled and lowest empty levels of the same cell with nothing added. They can be tail states, and they and the film's own traps can lie on the miscoordinated atoms that a fast quench leaves. U is the level at which a charge gains an electron less that at which it loses one. A carrier counts as spread if under about half of it lies in a sphere of 15 atoms' volume. So small a cell can't hold a shallow, hydrogen-like state. A state with no unpaired electron is spin-restricted. Each method has its own state of each charge, which is the lowest that it found, except that one with a spread carrier has to be 0.7 eV lower to count. Charges that weren't tried can be lower, as the film itself can trap further carriers. A bond is any contact within 0.45 Å of the covalent radii's sum that no third atom bridges at over 80°.", "charges_tried": ["0", "−1", "−2"], "sites": 6, "levels": [{"charges": "0/−1", "above_valence_edge_in_hse06_ev": {"mean": 5.77, "standard_deviation": 0.17, "sites": 6}, "below_conduction_edge_in_hse06_ev": {"mean": -0.3, "standard_deviation": 0.08, "sites": 6}, "above_valence_edge_by_site_in_hse06_ev": [5.94, 5.79, 5.98, 5.73, 5.58, 5.57], "above_valence_edge_in_r2scan_ev": {"mean": 4.84, "standard_deviation": 0.18, "sites": 6}, "notes_on_hse06": ["At all 6 sites it lies above the conduction edge, so charge −1 is at best metastable."]}, {"charges": "−1/−2", "above_valence_edge_in_hse06_ev": {"mean": 4.94, "standard_deviation": 0.51, "sites": 6}, "below_conduction_edge_in_hse06_ev": {"mean": 0.52, "standard_deviation": 0.39, "sites": 6}, "above_valence_edge_by_site_in_hse06_ev": [5.55, 5.12, 5.49, 4.53, 4.62, 4.36], "above_valence_edge_in_r2scan_ev": {"mean": 4.18, "standard_deviation": 0.49, "sites": 6}, "notes_on_hse06": ["At 2 of the 6 sites neither charge is the lowest anywhere in the gap."]}, {"charges": "0/−2", "above_valence_edge_in_hse06_ev": {"mean": 5.35, "standard_deviation": 0.34, "sites": 6}, "below_conduction_edge_in_hse06_ev": {"mean": 0.11, "standard_deviation": 0.21, "sites": 6}, "above_valence_edge_by_site_in_hse06_ev": [5.75, 5.46, 5.73, 5.13, 5.1, 4.96], "above_valence_edge_in_r2scan_ev": {"mean": 4.51, "standard_deviation": 0.33, "sites": 6}, "notes_on_hse06": ["At 2 of the 6 sites it lies above the conduction edge, so charge −2 is at best metastable."]}], "vertical_levels": [{"from_charge": "−1", "to_charge": "0", "above_valence_edge_in_hse06_ev": {"mean": 3.71, "standard_deviation": 0.42, "sites": 6}, "below_conduction_edge_in_hse06_ev": {"mean": 1.75, "standard_deviation": 0.33, "sites": 6}, "above_valence_edge_by_site_in_hse06_ev": [4.03, 3.49, 4.31, 3.81, 3.21, 3.41]}, {"from_charge": "−2", "to_charge": "−1", "above_valence_edge_in_hse06_ev": {"mean": 2.62, "standard_deviation": 0.3, "sites": 6}, "below_conduction_edge_in_hse06_ev": {"mean": 2.84, "standard_deviation": 0.3, "sites": 6}, "above_valence_edge_by_site_in_hse06_ev": [2.67, 3.02, 2.3, 2.62, 2.85, 2.26]}], "u_by_charge_in_hse06_ev": {"−1": {"mean": -0.82, "standard_deviation": 0.36, "sites": 6}}, "states_in_hse06": [{"charge": "0", "sites_where_it_is_the_lowest_of_the_charges_tried_somewhere_in_the_gap": 6, "sites_by_unpaired_electrons": {"0": 6}}, {"charge": "−1", "sites_by_where_its_carriers_lie": {"bound": 6}, "sites_where_it_is_the_lowest_of_the_charges_tried_somewhere_in_the_gap": 0, "sites_by_unpaired_electrons": {"1": 6}, "sites_by_element_with_most_spin": {"Al": 6}}, {"charge": "−2", "sites_by_where_its_carriers_lie": {"bound": 6}, "sites_where_it_is_the_lowest_of_the_charges_tried_somewhere_in_the_gap": 4, "sites_by_unpaired_electrons": {"0": 6}}], "film": {"cells": 6, "atoms_in_a_cell": {"Al": 44, "O": 66}, "atoms_of_all_its_cells_by_number_of_bonds_in_r2scan": {"Al": {"4": 123, "5": 122, "6": 19}, "O": {"2": 13, "3": 342, "4": 41}}, "density_in_r2scan_rvv10_g_per_cm3": 3.18, "static_dielectric_constant_in_r2scan": 7.95, "electronic_dielectric_constant_in_r2scan": 2.79, "gap_in_hse06_ev": 5.46, "gap_in_r2scan_ev": 4.36}, "run_times": ["a batch of r²SCAN relaxations in our DFT code, 69 runs (110 atoms): 11 to 556 s each on 16 vCPUs (AMD EPYC).", "a batch of r²SCAN single points in our DFT code, 6 runs (110 atoms): 9 to 12 s each on 16 vCPUs (AMD EPYC).", "a batch of HSE06 relaxations in our DFT code, 25 runs (110 atoms): 52 to 1,369 s each on 16 vCPUs (AMD EPYC).", "a batch of HSE06 single points in our DFT code, 12 runs (110 atoms): 19 to 193 s each on 16 vCPUs (AMD EPYC)."]}